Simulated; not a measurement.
{"material": "GaAs/Si₀.₁₂₅Ge₀.₈₇₅ on GaAs(110)", "family": "junctions between semiconductors of different families", "design": {"substrate": "GaAs", "face": "110", "first": "GaAs", "second": "Si0.125Ge0.875"}, "junction": "GaAs/Si₀.₁₂₅Ge₀.₈₇₅ on GaAs(110)", "substrate": "GaAs", "face": "110", "method": "VASP. Each layer is strained to the substrate's lattice and relaxed in r²SCAN+rVV10. Its band edges are HSE06's, plus the shift that spin–orbit coupling gives the valence edge in r²SCAN. A superlattice of the two, relaxed in r²SCAN, lines them up. An alloy's conduction edge is the centre of its lowest unfolded valley. Its valence edge comes from the centre of its cell's three top levels, split again by the standard three-band formula, with its parents' calculated splitting under this strain and the cell's own strength of spin–orbit coupling.", "check_against_measurements": {"summary": "Against 14 measured junctions between families, the barrier for holes missed by 0.38 eV on average and by up to 0.75. Ten have germanium or its tin alloy as one side, six of them from one laboratory, and all ten steps came out too large in size. Only two join a III–V to a II–VI, and both came out about 0.2 eV too small. The other two, with silicon and copper chloride, came out 0.6 eV too small, and silicon-rich layers were left out of these rules after that was seen. Ten were measured on (001), where the offset depends on the interface's make-up, and all were calculated on (110). Barriers for electrons missed by 0.34 on average, their changes were no better than predicting none, and the gaps weren't scored.", "properties": {"barrier for holes": {"bar": "missed, with values 0.38 eV off on average against a bar of 0.34, though its error in a change is 0.17 where predicting no change has 0.49", "least_change_taken_as_resolved": "0.65 eV"}}, "failed": {"barrier for electrons": "an error in a change of 0.34 eV, against a bar of 0.17 and 0.33 for predicting no change"}}, "limits": "The atoms are at rest and the interfaces abrupt. Each layer is taken as coherent and uniform, whether or not it could be grown so. This method's gaps are mostly too small, by up to about 0.3 eV in cubic III–V compounds, 0.5 in cubic II–VI ones and 0.9 in ZnO, so it can close a narrow gap that is really open. Real interfaces between families mix and dope each other, which is left out. Against the centre of the top levels in cells of 256 atoms, in r²SCAN without spin–orbit coupling, an alloy's valence edge was mostly within 0.04 eV, but up to 0.12 too low in alloys of very unlike anions, whose highest, partly localised level lay up to 0.18 above it. The small cell also mixes the valleys, so the conduction edge can lie 0.3 eV above the cell's lowest level, and is then uncertain by about 0.1.", "definition": "A barrier is the step in energy that a carrier meets in passing from the first layer into the second, as the mean of the superlattice's two interfaces. For electrons it is the second layer's conduction edge less the first's, and for holes the first layer's valence edge less the second's.", "barriers_eV": {"HSE06": {"electrons": -0.038, "holes": -0.54}, "HSE06 with spin–orbit coupling": {"electrons": -0.038, "holes": -0.502}}, "alignment_as_calculated": "of type I, with both carriers in the second layer, though its smaller barrier is near enough to zero for the method's error to change the type", "first_layer": {"material": "GaAs", "cell": "four atoms", "unstrained_a_by_Vegards_law_A": 5.651, "mean_strain_in_plane_percent": 0.0, "strain_along_growth_axis_percent": -0.0, "mean_tensile_stress_in_plane_GPa": -0.0, "mean_bond_lengths_A": {"Ga–As": 2.447}, "band_gap_eV": {"HSE06": 1.412, "HSE06 with spin–orbit coupling": 1.304}, "HSE06_valleys_above_conduction_edge_eV": {"Γ": [-0.0], "L": [0.35, 0.35, 0.35, 0.35], "Δ": [0.62, 0.62, 0.62], "X": [0.65, 0.65, 0.65]}, "r2SCAN_splitting_of_top_two_valence_bands_eV": 0.0, "structure_before_relaxing": {"cell_A": [[3.996, 0.0, 0.0], [0.0, 5.651, 0.0], [0.0, 0.0, 3.996]], "symbols": ["Ga", "As", "Ga", "As"], "positions_A": [[0.0, 0.0, 0.999], [0.0, 1.413, 2.997], [1.998, 2.826, 2.997], [1.998, 4.238, 0.999]]}, "structure_after_relaxing": {"cell_A": [[3.996, 0.0, 0.0], [0.0, 5.651, 0.0], [0.0, 0.0, 3.996]], "symbols": ["Ga", "As", "Ga", "As"], "positions_A": [[0.0, 0.0, 0.999], [0.0, 1.413, 2.997], [1.998, 2.826, 2.997], [1.998, 4.238, 0.999]]}}, "second_layer": {"material": "Si0.125Ge0.875", "cell": "one special quasirandom structure of 32 atoms", "unstrained_a_by_Vegards_law_A": 5.623, "mean_strain_in_plane_percent": 0.5, "strain_along_growth_axis_percent": -0.26, "mean_tensile_stress_in_plane_GPa": 1.0, "mean_bond_lengths_A": {"Ge–Ge": 2.451, "Si–Ge": 2.413, "Si–Si": 2.372}, "band_gap_eV": {"HSE06": 0.834, "HSE06 with spin–orbit coupling": 0.764}, "HSE06_valleys_above_conduction_edge_eV": {"L": [0.02, 0.0, 0.09, 0.09], "Δ": [0.17, 0.16, 0.19], "X": [0.32, 0.29, 0.28], "Γ": [0.3]}, "splitting_of_top_two_valence_bands_from_its_parents_under_this_strain_eV": 0.042, "small_cells_own_highest_level_above_the_valence_edge_eV": 0.005, "structure_before_relaxing": {"cell_A": [[7.992, 0.0, 0.0], [0.0, 11.302, 0.0], [0.0, 0.0, 7.928]], "symbols": ["Si", "Si", "Ge", "Ge", "Ge", "Ge", "Ge", "Si", "Ge", "Ge", "Ge", "Ge", "Ge", "Ge", "Ge", "Si", "Ge", "Ge", "Ge", "Ge", "Ge", "Ge", "Ge", "Ge", "Ge", "Ge", "Ge", "Ge", "Ge", "Ge", "Ge", "Ge"], "positions_A": [[0.0, 0.0, 0.991], [0.0, 1.413, 2.973], [1.998, 2.826, 2.973], [1.998, 4.238, 0.991], [0.0, 0.0, 4.955], [0.0, 1.413, 6.937], [1.998, 2.826, 6.937], [1.998, 4.238, 4.955], [0.0, 5.651, 0.991], [0.0, 7.064, 2.973], [1.998, 8.476, 2.973], [1.998, 9.889, 0.991], [0.0, 5.651, 4.955], [0.0, 7.064, 6.937], [1.998, 8.476, 6.937], [1.998, 9.889, 4.955], [3.996, 0.0, 0.991], [3.996, 1.413, 2.973], [5.994, 2.826, 2.973], [5.994, 4.238, 0.991], [3.996, 0.0, 4.955], [3.996, 1.413, 6.937], [5.994, 2.826, 6.937], [5.994, 4.238, 4.955], [3.996, 5.651, 0.991], [3.996, 7.064, 2.973], [5.994, 8.476, 2.973], [5.994, 9.889, 0.991], [3.996, 5.651, 4.955], [3.996, 7.064, 6.937], [5.994, 8.476, 6.937], [5.994, 9.889, 4.955]]}, "structure_after_relaxing": {"cell_A": [[7.992, 0.0, 0.0], [0.0, 11.302, 0.0], [0.0, 0.0, 7.932]], "symbols": ["Si", "Si", "Ge", "Ge", "Ge", "Ge", "Ge", "Si", "Ge", "Ge", "Ge", "Ge", "Ge", "Ge", "Ge", "Si", "Ge", "Ge", "Ge", "Ge", "Ge", "Ge", "Ge", "Ge", "Ge", "Ge", "Ge", "Ge", "Ge", "Ge", "Ge", "Ge"], "positions_A": [[0.005, 0.027, 1.018], [0.009, 1.393, 2.957], [1.965, 2.816, 2.997], [1.994, 4.235, 0.996], [0.028, -0.003, 4.93], [0.009, 1.392, 6.958], [1.992, 2.84, 6.916], [1.99, 4.227, 4.952], [0.005, 5.655, 0.992], [0.009, 7.067, 2.983], [1.994, 8.504, 2.998], [1.966, 9.922, 0.996], [0.029, 5.625, 4.957], [0.01, 7.067, 6.932], [1.99, 8.51, 6.918], [1.993, 9.898, 4.954], [3.991, 0.004, 0.992], [3.987, 1.416, 2.982], [6.025, 2.786, 2.975], [5.998, 4.234, 0.996], [3.968, -0.025, 4.957], [3.986, 1.416, 6.932], [5.999, 2.809, 6.939], [6.003, 4.227, 4.953], [3.991, 5.649, 0.995], [3.987, 7.072, 2.979], [5.998, 8.474, 2.975], [6.025, 9.921, 0.996], [3.968, 5.619, 4.953], [3.987, 7.073, 6.936], [6.003, 8.48, 6.941], [5.998, 9.898, 4.954]]}}, "superlattice_before_relaxing": {"cell_A": [[7.992, 0.0, 0.0], [0.0, 11.302, 0.0], [0.0, 0.0, 31.847]], "symbols": ["Ga", "As", "Ga", "As", "Ga", "As", "Ga", "As", "Ga", "As", "Ga", "As", "Ga", "As", "Ga", "As", "Ga", "As", "Ga", "As", "Ga", "As", "Ga", "As", "Ga", "As", "Ga", "As", "Ga", "As", "Ga", "As", "Ga", "As", "Ga", "As", "Ga", "As", "Ga", "As", "Ga", "As", "Ga", "As", "Ga", "As", "Ga", "As", "Ga", "As", "Ga", "As", "Ga", "As", "Ga", "As", "Ga", "As", "Ga", "As", "Ga", "As", "Ga", "As", "Si", "Si", "Ge", "Ge", "Ge", "Ge", "Ge", "Si", "Ge", "Ge", "Ge", "Ge", "Ge", "Ge", "Ge", "Si", "Ge", "Ge", "Ge", "Ge", "Ge", "Ge", "Ge", "Ge", "Ge", "Ge", "Ge", "Ge", "Ge", "Ge", "Ge", "Ge", "Si", "Si", "Ge", "Ge", "Ge", "Ge", "Ge", "Si", "Ge", "Ge", "Ge", "Ge", "Ge", "Ge", "Ge", "Si", "Ge", "Ge", "Ge", "Ge", "Ge", "Ge", "Ge", "Ge", "Ge", "Ge", "Ge", "Ge", "Ge", "Ge", "Ge", "Ge"], "positions_A": [[0.0, 0.0, 0.999], [0.0, 1.413, 2.997], [1.998, 2.826, 2.997], [1.998, 4.238, 0.999], [0.0, 0.0, 4.995], [0.0, 1.413, 6.993], [1.998, 2.826, 6.993], [1.998, 4.238, 4.995], [0.0, 0.0, 8.991], [0.0, 1.413, 10.989], [1.998, 2.826, 10.989], [1.998, 4.238, 8.991], [0.0, 0.0, 12.987], [0.0, 1.413, 14.984], [1.998, 2.826, 14.984], [1.998, 4.238, 12.987], [0.0, 5.651, 0.999], [0.0, 7.064, 2.997], [1.998, 8.476, 2.997], [1.998, 9.889, 0.999], [0.0, 5.651, 4.995], [0.0, 7.064, 6.993], [1.998, 8.476, 6.993], [1.998, 9.889, 4.995], [0.0, 5.651, 8.991], [0.0, 7.064, 10.989], [1.998, 8.476, 10.989], [1.998, 9.889, 8.991], [0.0, 5.651, 12.987], [0.0, 7.064, 14.984], [1.998, 8.476, 14.984], [1.998, 9.889, 12.987], [3.996, 0.0, 0.999], [3.996, 1.413, 2.997], [5.994, 2.826, 2.997], [5.994, 4.238, 0.999], [3.996, 0.0, 4.995], [3.996, 1.413, 6.993], [5.994, 2.826, 6.993], [5.994, 4.238, 4.995], [3.996, 0.0, 8.991], [3.996, 1.413, 10.989], [5.994, 2.826, 10.989], [5.994, 4.238, 8.991], [3.996, 0.0, 12.987], [3.996, 1.413, 14.984], [5.994, 2.826, 14.984], [5.994, 4.238, 12.987], [3.996, 5.651, 0.999], [3.996, 7.064, 2.997], [5.994, 8.476, 2.997], [5.994, 9.889, 0.999], [3.996, 5.651, 4.995], [3.996, 7.064, 6.993], [5.994, 8.476, 6.993], [5.994, 9.889, 4.995], [3.996, 5.651, 8.991], [3.996, 7.064, 10.989], [5.994, 8.476, 10.989], [5.994, 9.889, 8.991], [3.996, 5.651, 12.987], [3.996, 7.064, 14.984], [5.994, 8.476, 14.984], [5.994, 9.889, 12.987], [0.005, 0.027, 17.001], [0.009, 1.393, 18.94], [1.965, 2.816, 18.98], [1.994, 4.235, 16.979], [0.028, 11.299, 20.913], [0.009, 1.392, 22.942], [1.992, 2.84, 22.9], [1.99, 4.227, 20.935], [0.005, 5.655, 16.975], [0.009, 7.067, 18.967], [1.994, 8.504, 18.981], [1.966, 9.922, 16.98], [0.029, 5.625, 20.941], [0.01, 7.067, 22.915], [1.99, 8.51, 22.901], [1.993, 9.898, 20.937], [3.991, 0.004, 16.975], [3.987, 1.416, 18.966], [6.025, 2.786, 18.958], [5.998, 4.234, 16.979], [3.968, 11.277, 20.94], [3.986, 1.416, 22.916], [5.999, 2.809, 22.923], [6.003, 4.227, 20.936], [3.991, 5.649, 16.979], [3.987, 7.072, 18.962], [5.998, 8.474, 18.959], [6.025, 9.921, 16.98], [3.968, 5.619, 20.936], [3.987, 7.073, 22.919], [6.003, 8.48, 22.924], [5.998, 9.898, 20.937], [0.005, 0.027, 24.933], [0.009, 1.393, 26.872], [1.965, 2.816, 26.912], [1.994, 4.235, 24.911], [0.028, 11.299, 28.845], [0.009, 1.392, 30.873], [1.992, 2.84, 30.831], [1.99, 4.227, 28.867], [0.005, 5.655, 24.907], [0.009, 7.067, 26.898], [1.994, 8.504, 26.913], [1.966, 9.922, 24.911], [0.029, 5.625, 28.872], [0.01, 7.067, 30.847], [1.99, 8.51, 30.833], [1.993, 9.898, 28.869], [3.991, 0.004, 24.907], [3.987, 1.416, 26.897], [6.025, 2.786, 26.89], [5.998, 4.234, 24.911], [3.968, 11.277, 28.872], [3.986, 1.416, 30.847], [5.999, 2.809, 30.854], [6.003, 4.227, 28.868], [3.991, 5.649, 24.91], [3.987, 7.072, 26.894], [5.998, 8.474, 26.89], [6.025, 9.921, 24.912], [3.968, 5.619, 28.868], [3.987, 7.073, 30.851], [6.003, 8.48, 30.856], [5.998, 9.898, 28.869]]}, "superlattice_after_relaxing": {"cell_A": [[7.992, 0.0, 0.0], [0.0, 11.302, 0.0], [0.0, 0.0, 31.847]], "symbols": ["Ga", "As", "Ga", "As", "Ga", "As", "Ga", "As", "Ga", "As", "Ga", "As", "Ga", "As", "Ga", "As", "Ga", "As", "Ga", "As", "Ga", "As", "Ga", "As", "Ga", "As", "Ga", "As", "Ga", "As", "Ga", "As", "Ga", "As", "Ga", "As", "Ga", "As", "Ga", "As", "Ga", "As", "Ga", "As", "Ga", "As", "Ga", "As", "Ga", "As", "Ga", "As", "Ga", "As", "Ga", "As", "Ga", "As", "Ga", "As", "Ga", "As", "Ga", "As", "Si", "Si", "Ge", "Ge", "Ge", "Ge", "Ge", "Si", "Ge", "Ge", "Ge", "Ge", "Ge", "Ge", "Ge", "Si", "Ge", "Ge", "Ge", "Ge", "Ge", "Ge", "Ge", "Ge", "Ge", "Ge", "Ge", "Ge", "Ge", "Ge", "Ge", "Ge", "Si", "Si", "Ge", "Ge", "Ge", "Ge", "Ge", "Si", "Ge", "Ge", "Ge", "Ge", "Ge", "Ge", "Ge", "Si", "Ge", "Ge", "Ge", "Ge", "Ge", "Ge", "Ge", "Ge", "Ge", "Ge", "Ge", "Ge", "Ge", "Ge", "Ge", "Ge"], "positions_A": [[0.003, -0.024, 0.964], [-0.002, 1.331, 3.007], [1.998, 2.74, 2.997], [1.998, 4.198, 1.018], [-0.0, -0.068, 5.007], [0.0, 1.345, 7.005], [1.998, 2.759, 6.99], [1.997, 4.168, 4.989], [0.0, -0.066, 9.005], [0.0, 1.345, 11.011], [1.998, 2.759, 10.981], [1.997, 4.171, 8.985], [-0.0, -0.086, 13.004], [-0.001, 1.352, 15.009], [1.997, 2.798, 15.017], [1.997, 4.159, 12.98], [0.003, 5.631, 0.98], [-0.002, 6.984, 3.018], [1.998, 8.391, 2.999], [1.999, 9.845, 1.017], [-0.0, 5.581, 5.011], [0.0, 6.998, 7.002], [1.997, 8.411, 6.989], [1.998, 9.821, 4.989], [0.0, 5.584, 8.995], [0.0, 6.995, 10.992], [1.998, 8.407, 10.979], [1.998, 9.823, 8.986], [-0.0, 5.57, 12.982], [-0.002, 7.029, 14.955], [1.99, 8.468, 15.024], [2.0, 9.81, 12.975], [3.993, -0.02, 0.978], [3.997, 1.333, 3.016], [5.994, 2.745, 3.001], [5.993, 4.198, 1.019], [3.996, -0.069, 5.01], [3.995, 1.346, 7.002], [5.994, 2.758, 6.991], [5.994, 4.169, 4.994], [3.995, -0.066, 8.995], [3.995, 1.346, 10.991], [5.993, 2.758, 10.979], [5.994, 4.171, 8.985], [3.996, -0.081, 12.979], [3.997, 1.373, 14.955], [5.995, 2.803, 15.013], [5.995, 4.159, 12.975], [3.993, 5.634, 0.973], [3.997, 6.984, 3.015], [5.994, 8.396, 3.003], [5.993, 9.845, 1.017], [3.996, 5.581, 5.01], [3.995, 6.997, 7.003], [5.994, 8.41, 6.991], [5.994, 9.821, 4.993], [3.995, 5.583, 8.997], [3.995, 6.993, 10.998], [5.994, 8.406, 10.977], [5.994, 9.823, 8.985], [3.996, 5.575, 12.996], [3.998, 7.04, 14.976], [6.001, 8.475, 15.02], [5.992, 9.81, 12.97], [0.004, 0.061, 17.025], [0.01, 1.473, 18.932], [1.964, 2.898, 18.99], [1.994, 4.26, 16.957], [0.028, 11.369, 20.901], [0.009, 1.462, 22.93], [1.991, 2.91, 22.904], [1.99, 4.298, 20.943], [0.003, 5.677, 16.999], [0.011, 7.149, 18.955], [1.994, 8.587, 18.989], [1.956, 9.953, 16.958], [0.028, 5.694, 20.927], [0.01, 7.136, 22.904], [1.989, 8.58, 22.906], [1.993, 9.969, 20.945], [3.993, 0.022, 17.001], [3.986, 1.498, 18.952], [6.027, 2.864, 18.963], [5.999, 4.262, 16.956], [3.968, 11.346, 20.925], [3.985, 1.486, 22.904], [5.999, 2.879, 22.927], [6.002, 4.297, 20.941], [3.993, 5.669, 17.012], [3.986, 7.156, 18.953], [5.999, 8.554, 18.962], [6.035, 9.956, 16.957], [3.968, 5.689, 20.923], [3.987, 7.143, 22.908], [6.003, 8.55, 22.929], [5.999, 9.968, 20.944], [0.006, 0.097, 24.918], [0.009, 1.463, 26.85], [1.965, 2.884, 26.919], [1.994, 4.303, 24.916], [0.029, 11.381, 28.819], [0.012, 1.438, 30.859], [1.997, 2.87, 30.798], [1.991, 4.31, 28.868], [0.006, 5.725, 24.898], [0.01, 7.137, 26.89], [1.994, 8.575, 26.92], [1.965, 9.992, 24.916], [0.029, 5.706, 28.869], [0.012, 7.089, 30.882], [1.996, 8.522, 30.792], [1.993, 9.981, 28.873], [3.99, 0.074, 24.898], [3.987, 1.485, 26.888], [6.026, 2.856, 26.897], [5.998, 4.303, 24.916], [3.967, 11.358, 28.868], [3.984, 1.44, 30.882], [5.994, 2.834, 30.822], [6.002, 4.31, 28.872], [3.991, 5.719, 24.9], [3.987, 7.145, 26.88], [5.998, 8.545, 26.9], [6.026, 9.991, 24.917], [3.968, 5.696, 28.851], [3.984, 7.087, 30.867], [5.996, 8.487, 30.817], [5.999, 9.98, 28.878]]}, "run_times": ["r²SCAN+rVV10 relaxation of a strained layer in VASP, 2 runs (4 to 32 atoms): 31 to 2,662 s each on 16 vCPUs (AMD EPYC).", "r²SCAN and HSE06 levels of a strained layer in VASP, 2 runs (4 to 32 atoms): 118 to 2,656 s each on 16 vCPUs (AMD EPYC).", "r²SCAN levels of a strained layer, without and with spin–orbit coupling, in VASP, 2 runs (4 to 32 atoms): 30 to 1,233 s each on 16 vCPUs (AMD EPYC).", "r²SCAN relaxation of the superlattice in VASP (128 atoms): 1,430 s on 60 vCPUs (Intel Xeon)."]}